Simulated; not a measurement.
{"formula": "La7Sn3N2", "space_group": "Cmmm", "property": "electric field gradients and quadrupole couplings", "method": {"name": "r²SCAN", "program": "dft", "known_error": "In our tests on 74 crystals, 83 quadrupole couplings of various elements lay typically 10% from the measured ones, and within 25% four times in five, though small ones can be far off."}, "notes": ["The gradients are for atoms at rest. Vzz is the tensor's principal value of largest size. A coupling is the size of eQVzz/h, for the isotope's tabulated quadrupole moment Q (Stone, IAEA, INDC(NDS)-0833, 2021). A site's number counts its element's sites in the structure's order.", "Spin–orbit coupling is left out, which can move the gradients at and beside Sn. In our tests it moved some heavy elements' by next to nothing, and Bi's in Bi₂Se₃ by over half."], "caution": "Some of these results are doubtful; see the notes after them.", "values": {"sites": {"La1": {"Vzz_1e21_V_per_m2": -17.1, "asymmetry": 0.32, "isotope": "139La", "quadrupole_coupling_size_MHz": 85.4, "highest_NQR_line_MHz": 18.1}, "La2": {"Vzz_1e21_V_per_m2": 8.0, "asymmetry": 0.98, "isotope": "139La", "quadrupole_coupling_size_MHz": 39.8, "highest_NQR_line_MHz": 7.66}, "La3": {"Vzz_1e21_V_per_m2": -21.8, "asymmetry": 0.01, "isotope": "139La", "quadrupole_coupling_size_MHz": 108, "highest_NQR_line_MHz": 23.2}, "La4": {"Vzz_1e21_V_per_m2": -30.0, "asymmetry": 0.02, "isotope": "139La", "quadrupole_coupling_size_MHz": 150, "highest_NQR_line_MHz": 32.0}, "Sn1": {"Vzz_1e21_V_per_m2": 0.51, "asymmetry": 0.79}, "Sn2": {"Vzz_1e21_V_per_m2": -3.79, "asymmetry": 0.96}, "N": {"Vzz_1e21_V_per_m2": -1.62, "asymmetry": 0.63, "Vzz_axis": "along c (towards a neighbouring La)", "isotope": "14N", "quadrupole_coupling_size_MHz": 0.801, "highest_NQR_line_MHz": 0.726}}}, "structure": {"cell": {"a": 5.158, "b": 25.805, "c": 4.977}, "sites": [["La", "2a", 0, 0, 0], ["La", "4i", 0, 0.201, 0], ["La", "4i", 0, 0.3988, 0], ["La", "4j", 0, 0.0958, 0.5], ["Sn", "2c", 0.5, 0, 0.5], ["Sn", "4j", 0, 0.31, 0.5], ["N", "4i", 0, 0.1034, 0]], "relaxed_in": "r²SCAN", "starting_structure": "a calculated one from the Alexandria database"}, "ground_state": {"method": "r²SCAN", "program": "dft", "energy_above_hull_meV_per_atom": 38, "magnetic_order": "none"}, "notes_on_the_results": {"notes": ["By Löwdin's projections, N's p orbital along the axis of Vzz holds 1.39 electrons, and the two across it 1.34 each on average. These counts move charge from anions to cations, so they compare only between sites with like neighbours, and to about 0.03 electron. In our tests an imbalance of under 0.2 electron followed the gradient poorly.", "At La1, La2, La3, La4, Sn1 and Sn2, a coarser mesh of k-points may change the gradient by up to a quarter, or by 0.04 × 10²¹ V/m² where it is small.", "Where the asymmetry is near 1, Vzz's sign and axis say little."]}, "run_times": {"this_property": ["r²SCAN single point with electric field gradients, 2 runs (12 atoms): 10 s (560 k-points) and 16 s (288 k-points) on 16 vCPUs (AMD EPYC).", "r²SCAN single point (12 atoms, 288 k-points): 19 s on 16 vCPUs (AMD EPYC).", "Together these used 12 vCPU-minutes."]}}